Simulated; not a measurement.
{"formula": "RhSi64", "space_group": "P-43m", "property": "relaxed structure and formation energy", "method": {"name": "r²SCAN", "program": "dft", "known_error": "On alloys and other crystals with few anions or none in our tests, it missed measured formation enthalpies by 0.05 eV per atom and volumes by 1.5% on average. Its competing phases and elements may have used any of our builds. Put on one zero, their energies agreed within 0.13 meV per atom in nine of ten, but about one magnetic run in fifty ended in another state."}, "notes": ["A learned potential took the relaxation's first steps, and DFT finished it. No distortion of lower symmetry was looked for, except any that an order of spins or orbitals brings, so the crystal may be unstable against one.", "The hull is built from a list of measured and predicted phases of these elements, in the same method. Most of those were relaxed by a learned potential and then loosely by DFT, which in a few left the potential's cell as it was.", "In our tests the cohesive energies of 22 transition metals missed by 0.4 eV per atom on average, and a compound carries its elements' errors in proportion.", "The states at the Fermi level are averaged over about 0.1 eV.", "A label such as Si1 counts that element's sites, in the structure's order.", "The formation energy is relative to fcc Rh and diamond Si.", "Our list of phases has no other structure of this formula, so none was compared.", "The calculation leaves out spin–orbit coupling, which is strong on Rh, and can change or remove the moments, and with them the order and any gap."], "caution": "Some of these results are doubtful; see the notes after them.", "structure": {"cell": {"a": 10.897}, "sites": [["Rh", "1a", 0, 0, 0], ["Si", "4e", 0.1297, 0.1297, 0.1297], ["Si", "4e", 0.2527, 0.2527, 0.2527], ["Si", "4e", 0.6249, 0.6249, 0.6249], ["Si", "4e", 0.7497, 0.7497, 0.7497], ["Si", "6f", 0.2496, 0, 0], ["Si", "6g", 0.2501, 0.5, 0.5], ["Si", "12h", 0.2496, 0.5, 0], ["Si", "12i", 0.125, 0.125, 0.6257], ["Si", "12i", 0.3757, 0.3757, 0.1247]], "relaxed_in": "r²SCAN", "before_relaxation": {"source": "a calculated one from the Open Quantum Materials Database", "space_group": "P-43m", "cell": {"a": 10.942}, "sites": [["Rh", "1a", 0, 0, 0], ["Si", "4e", 0.1302, 0.1302, 0.1302], ["Si", "4e", 0.253, 0.253, 0.253], ["Si", "4e", 0.6249, 0.6249, 0.6249], ["Si", "4e", 0.7497, 0.7497, 0.7497], ["Si", "6f", 0.2492, 0, 0], ["Si", "6g", 0.2502, 0.5, 0.5], ["Si", "12h", 0.2495, 0.5, 0], ["Si", "12i", 0.125, 0.125, 0.6259], ["Si", "12i", 0.3758, 0.3758, 0.1246]]}}, "values": {"formation_energy_eV_per_atom": 0.015, "energy_above_hull_meV_per_atom": 42, "cohesive_energy_eV_per_atom": 4.66, "band_gap_eV": 0.0, "states_at_fermi_level_per_eV_per_atom": 0.11, "unenhanced_sommerfeld_coefficient_mJ_per_K2_per_mol_of_atoms": 0.27, "density_g_per_cm3": 2.44, "volume_Å3_per_atom": 19.91, "magnetic_order": "antiferromagnetic", "kind_of_order_is_decided_in_this_method": false, "net_moment_μB_per_formula_unit": 0.0, "dimensions_of_bonding": 3, "is_polar": false, "nearest_neighbours_Å": {"Si–Si": 2.32, "Rh–Si": 2.45}, "neighbours": {"Rh": "10 Si (4 at 2.45 and 6 at 2.72 Å)", "Si1 and Si5": "4 Si at 2.32 to 2.39 Å and 1 Rh at 2.45 to 2.72 Å", "Si2, Si3, Si4, Si6, Si7, Si8 and Si9": "4 Si at 2.32 to 2.36 Å [tetrahedron]"}, "lowest_mixture_of_other_formulas": [{"formula": "Si", "share_of_atoms": 0.964}, {"formula": "Rh3Si4", "space_group": "Pnma", "share_of_atoms": 0.036, "formation_energy_eV_per_atom": -0.739, "structure_is_from": "the Materials Project"}], "energy_above_that_mixture_meV_per_atom": 42}, "notes_on_the_results": {"notes": ["The magnetic order is undecided, since the lowest states are too close to rank with confidence. DFT often gives a metal weak moments that the real one lacks, so this one's may not be real.", "Its Fermi level lies about 0.2 eV below a gap of about 0.4 eV, with 2 holes between them for every 130 atoms."]}, "run_times": {"relaxation_and_ground_state": ["The learned potential PET-MAD, first guess at the structure, which DFT may not use (65 atoms): 8 s on 4 vCPUs (AMD EPYC).", "r²SCAN single point, 9 runs: from 28 s (65 atoms, 54 k-points, light settings) to 5.2 min (130 atoms, 128 k-points, spin-polarised) on 16 vCPUs (Intel Xeon), summing to 17 min.", "r²SCAN relaxation (65 atoms, 32 k-points, spin-polarised, 4 steps): 68 s on 16 vCPUs (Intel Xeon).", "r²SCAN single point with band energies (130 atoms, 128 k-points, bands at 22 k-points, spin-polarised): 9.5 min on 16 vCPUs (Intel Xeon).", "Together these used 7.4 vCPU-hours."]}}